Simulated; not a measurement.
{"formula": "Co2AlO4", "space_group": "Imma", "property": "phonon spectrum", "method": {"name": "harmonic phonons by finite displacements in r²SCAN+U", "program": "The DFT code for the forces and phonopy 4.13 for the interpolation, with our own scripts for the force constants and sums", "known_error": "In our tests of r²SCAN on magnetic insulators, mostly with a U, the highest optical frequency at Γ, without any longitudinal shift, was typically 1% from the measured one and at worst 35% (17 crystals), and the entropy, which lacks the spins' part, up to 22% too low (4)."}, "notes": ["The force constants are from frozen waves at 6 distinct wavevectors, on a superlattice that is at least 11 Å across.", "Its magnetic state has less symmetry than its space group, as has any distortion that comes with it, which can split modes, and where it makes two kinds of one named point, the softer is listed.", "The LO–TO splitting is from Born charges and ε∞ found by perturbation theory with PBEsol+U, on the crystal as relaxed in PBEsol+U, with a U of 3.32 eV on Co, so the longitudinal modes and the highest frequency are less sure than the rest.", "The sums over the modes are given whether or not the crystal survives to each temperature, and leave out anharmonicity, thermal expansion and the spins' part.", "An instability between the calculated wavevectors could be missed, as could a weak one to a uniform strain.", "The Debye temperature is that of a Debye spectrum with the same mean frequency, and can lie far from the usual one, which rests on the sound waves.", "The dispersion's lines are in the reciprocal axes of the conventional cell, and run from Γ up to the wave that doubles the primitive cell. A point with * is interpolated, which is least sure for the lowest branches, and can make a real mode imaginary. At ζ = 0 the longitudinal modes have their shift for that direction. The moments make some equivalent directions unlike. Each line is only one of those, and its indices don't say which.", "Wavevectors q are in the reciprocal axes of the conventional cell.", "The remaining notes are on the crystal's structure and ground state.", "In our tests on oxides, the gap in r²SCAN with a U missed measured ones by 0.5 eV on average, and was about as often too wide as too narrow.", "r²SCAN+U can choose the wrong magnetic order, or give one to a crystal that really has none."], "values": {"has_imaginary_modes": false, "highest_frequency_cm-1": 749, "optical_frequencies_at_gamma_cm-1": [200, 204, 204, 219, 226, 228, 242, 250, 260, 368, 370, 377, 391, 403, 444, 453, 455, 462, 475, 480, 500, 502, 502, 526, 529, 538, 539, 548, 558, 571, 583, 627, 633, 643, 648, 663, 675, 743, 748], "frequencies_at_zone_boundary_cm-1": {"q = (1/2, 0, 1/2)": [112, 114, 159, 159, 194, 220, 229, 230, 232, 272, 308, 345, 353, 355, 377, 393, 425, 426, 442, 455, 459, 469, 485, 492, 505, 519, 530, 530, 533, 539, 541, 563, 576, 612, 624, 625, 630, 654, 697, 716, 746, 747], "q = (0, 1/2, 1/2)": [116, 119, 157, 158, 201, 222, 224, 234, 241, 282, 289, 297, 311, 341, 350, 407, 422, 440, 442, 452, 458, 469, 493, 493, 506, 509, 528, 532, 562, 562, 564, 573, 578, 611, 627, 633, 646, 654, 666, 725, 742, 749], "q = (0, 0, 1)": [153, 160, 164, 167, 211, 217, 221, 222, 276, 292, 300, 305, 330, 335, 361, 364, 398, 428, 448, 460, 471, 480, 480, 481, 503, 506, 522, 542, 549, 552, 583, 604, 609, 612, 614, 627, 641, 655, 675, 686, 737, 740], "q = (1/2, 1/2, 0)": [156, 158, 165, 166, 215, 215, 219, 219, 284, 285, 294, 294, 353, 353, 354, 356, 439, 439, 452, 454, 464, 465, 485, 486, 517, 518, 523, 524, 529, 532, 597, 597, 606, 608, 628, 628, 641, 643, 684, 685, 735, 735]}, "dispersion_cm-1": {"(ζ, 0, 0)": {"ζ = 0": [0, 0, 0, 200, 204, 204, 219, 228, 232, 242, 250, 262, 368, 370, 377, 391, 403, 453, 453, 455, 462, 475, 480, 500, 502, 509, 526, 529, 538, 539, 558, 571, 583, 627, 627, 633, 643, 648, 663, 719, 743, 748], "ζ = 1/2*": [98, 139, 171, 176, 197, 200, 218, 245, 247, 256, 271, 338, 357, 376, 381, 411, 414, 427, 443, 450, 458, 461, 466, 493, 514, 519, 527, 531, 531, 536, 547, 568, 587, 616, 618, 623, 645, 662, 681, 714, 737, 747], "ζ = 1": [153, 160, 164, 167, 211, 217, 221, 222, 276, 292, 300, 305, 330, 335, 361, 364, 398, 428, 448, 460, 471, 480, 480, 481, 503, 506, 522, 542, 549, 552, 583, 604, 609, 612, 614, 627, 641, 655, 675, 686, 737, 740]}, "(0, ζ, 0)": {"ζ = 0": [0, 0, 0, 200, 204, 204, 225, 228, 228, 244, 250, 260, 368, 370, 377, 391, 403, 444, 453, 455, 462, 475, 499, 500, 502, 502, 526, 529, 539, 548, 558, 571, 582, 583, 627, 633, 648, 663, 675, 727, 743, 748], "ζ = 1/2*": [112, 139, 173, 175, 199, 214, 225, 240, 249, 254, 256, 292, 292, 361, 392, 410, 415, 429, 436, 437, 457, 473, 489, 500, 508, 519, 523, 532, 548, 560, 568, 586, 591, 593, 627, 643, 647, 649, 676, 728, 729, 742], "ζ = 1": [153, 160, 164, 167, 211, 217, 221, 222, 276, 292, 300, 305, 330, 335, 361, 364, 398, 428, 448, 460, 471, 480, 480, 481, 503, 506, 522, 542, 549, 552, 583, 604, 609, 612, 614, 627, 641, 655, 675, 686, 737, 740]}, "(0, 0, ζ)": {"ζ = 0": [0, 0, 0, 200, 204, 204, 219, 226, 235, 242, 250, 260, 370, 373, 377, 391, 403, 444, 453, 457, 462, 475, 480, 500, 502, 502, 526, 538, 539, 548, 555, 571, 580, 603, 627, 633, 643, 648, 675, 730, 744, 748], "ζ = 1/2*": [97, 98, 152, 180, 187, 199, 224, 240, 245, 262, 265, 269, 347, 370, 399, 401, 405, 430, 433, 446, 468, 469, 489, 497, 502, 515, 530, 538, 539, 558, 563, 572, 578, 612, 614, 642, 646, 661, 667, 717, 739, 747], "ζ = 1": [153, 160, 164, 167, 211, 217, 221, 222, 276, 292, 300, 305, 330, 335, 361, 364, 398, 428, 448, 460, 471, 480, 480, 481, 503, 506, 522, 542, 549, 552, 583, 604, 609, 612, 614, 627, 641, 655, 675, 686, 737, 740]}}, "density_of_states": {"bin_width_cm-1": 40, "percent_of_modes": [0, 0, 2, 3, 6, 8, 5, 4, 4, 4, 6, 10, 9, 10, 6, 9, 5, 2, 6]}, "mean_frequency_cm-1": 443, "mean_frequency_by_element_cm-1": {"Co": 289, "Al": 427, "O": 524}, "debye_temperature_of_the_mean_frequency_K": 849, "widest_gap_cm-1": 0, "zero_point_energy_meV_per_atom": 82.3, "vibrational_free_energy_meV_per_atom": {"50 K": 82, "100 K": 82, "200 K": 77, "298 K": 67, "600 K": 1, "1000 K": -138}, "vibrational_entropy_J_per_K_mol_atoms": {"50 K": 0.3, "100 K": 2.0, "200 K": 7.4, "298 K": 13.2, "600 K": 27.3, "1000 K": 39.3}, "isochoric_heat_capacity_J_per_K_mol_atoms": {"50 K": 1.0, "100 K": 4.4, "200 K": 12.0, "298 K": 17.1, "600 K": 22.5, "1000 K": 24.0}, "isochoric_specific_heat_at_298_K_J_per_g_K": 0.572, "mean_on_site_force_constant_N_per_m": {"Co": 360, "Al": 321, "O": 278}, "rms_displacement_along_one_axis_at_298_K_Å": {"Co": 0.057, "Al": 0.058, "O": 0.063}, "rms_displacement_along_one_axis_at_0_K_Å": {"Co": 0.035, "Al": 0.042, "O": 0.048}, "rms_displacement_by_axis_at_298_K_Å": {"Co": {"a": 0.057, "b": 0.057, "c": 0.057}, "Al": {"a": 0.055, "b": 0.061, "c": 0.058}, "O": {"a": 0.062, "b": 0.063, "c": 0.063}}}, "structure": {"cell": {"a": 5.706, "b": 5.75, "c": 8.087}, "sites": [["Co", "4a", 0, 0, 0], ["Co", "4e", 0, 0.25, 0.6271], ["Al", "4c", 0.25, 0.25, 0.25], ["O", "8h", 0, 0.0308, 0.2379], ["O", "8i", 0.2238, 0.25, 0.0157]], "relaxed_in": "r²SCAN+U (U = 2.3 eV on Co)", "starting_structure": "a calculated one from the Materials Project"}, "ground_state": {"method": "r²SCAN+U", "program": "dft", "energy_above_hull_meV_per_atom": 0, "magnetic_order": "antiferromagnetic"}, "notes_on_the_results": {"notes": ["The optical frequencies at Γ are without the shift of the longitudinal modes, which takes none above the highest.", "The zone's boundary is listed only where a wave doubles the cell. The softest mode there has 62% of its kinetic energy on Co and 28% on O, and moves the atoms mostly along b. Al moves furthest.", "The spectrum has no gap wider than 6 cm⁻¹.", "The forces are those of its calculated antiferromagnetic order at 0 K."]}, "run_times": {"this_property": ["r²SCAN+U single point, 119 runs (spin-polarised): from 28 s (28 atoms, 96 k-points) to 5.0 min (56 atoms, 48 k-points) on 16 vCPUs (AMD EPYC), summing to 5.8 h.", "PBEsol+U single point, 2 runs (28 atoms, 32 k-points, spin-polarised): 22 to 27 s each on 4 vCPUs (AMD EPYC).", "PBEsol+U single point (28 atoms, 160 k-points, spin-polarised): 24 s on 16 vCPUs (AMD EPYC).", "PBEsol+U search for the lowest filling of the orbitals (28 atoms, 15 k-points, spin-polarised, light settings): 3.5 min on 4 vCPUs (AMD EPYC).", "PBEsol+U relaxation (28 atoms, 32 k-points, spin-polarised, 6 steps): 13 s on 16 vCPUs (AMD EPYC).", "PBEsol+U single point with band energies, 2 runs (28 atoms, 160 k-points, spin-polarised): 19 s (bands at 15 k-points) and 31 s (bands at 91 k-points) on 16 vCPUs (AMD EPYC).", "PBEsol+U DFPT permittivity and Born charges with their ground state (28 atoms, 64 k-points, further k-points of its own for the field's response, spin-polarised): 84 s on 16 vCPUs (AMD EPYC).", "phonopy, phonon spectrum and thermal properties from given force constants (14 atoms): 5 s on 4 vCPUs (AMD EPYC).", "phonopy, phonon density of states from given force constants (14 atoms): 3 s on 4 vCPUs (AMD EPYC).", "phonopy, phonon dispersion from given force constants (14 atoms): 2 s on 4 vCPUs (AMD EPYC).", "Together these used 94 vCPU-hours."]}}